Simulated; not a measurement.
{"reaction": "Cu(dmae) → Cu + dmae", "what": "Loss of dmae from (2-dimethylaminoethoxo)copper as a radical, in the gas", "ligands": {"dmae": "2-dimethylaminoethoxo"}, "about": "Each species is calculated as one uncharged molecule in vacuum, in its lowest form found, whatever its form in a real solid, liquid or vapour. Molecules are chosen to fill series, and some have never been made.", "series": ["Loss of dmae from M(dmae) as a radical, in the gas", "Loss of X from CuX as a radical, in the gas"], "method": {"program": "The DFT code, in Gaussian basis sets, with all electrons and scalar relativity (X2C).", "structures": "Shapes, conformers and spins were searched with the learned potential OrbMol-v2. The lowest few of each spin were then relaxed in PBE0-D3(BJ), which also gave the harmonic vibrations. That used x2c-TZVPPall on C and H, and the energies' basis on other atoms.", "energies": "Single points on those structures, each with a search for lower electronic states, in x2c-TZVPPall (quadruple zeta from K on) with added diffuse functions, and with no counterpoise correction. Open shells are unrestricted, and so is a singlet where that lowers it. Each species has the spin that is lowest in ωB97M-V, which is the main method. ωB97M(2) is a double hybrid. Its second-order term can fail badly for a partly filled d shell, above all in the first row.", "CCSD(T)": "On restricted Hartree–Fock orbitals, in x2c-TZVPPall, plus MP2's change on going to x2c-QZVPPall with added diffuse functions. Hf to Hg instead have cc-pwCVTZ-PP and cc-pwCVQZ-PP, with core potentials. The valence is correlated, with any shells just under it, and the rest is frozen. It isn't extrapolated to a complete basis. Where CCSD(T)'s reference wasn't Hartree–Fock's lowest determinant, both runs of MP2 kept that reference, by maximum overlap. ", "thermal_terms": "An ideal gas at 1 bar, of rigid rotors with PBE0-D3(BJ)'s unscaled harmonic vibrations. The entropy of modes under about 100 cm⁻¹ is damped by Grimme's formula. Only one conformer counts, so entropies and free energies of floppy molecules are rough. All the methods share these terms, and the spin–orbit shift.", "charges_and_bond_orders": "Intrinsic charges and spin populations come from the DFT code's own form of intrinsic atomic orbitals, and bond orders are Wiberg–Mayer indices in similar orbitals.", "spin_orbit_coupling": "Only degenerate radicals' first-order lowering is counted, from their PBE0 orbitals, or for a free atom from the DFT code's built-in PBE atom."}, "check_against_measurements": "This reaction counts as unchecked, as the check had too few cases like it. On 30 measured transition metals' bond enthalpies (nearly all to F, Cl or methyl, and none of them to Zr or Hf), ωB97M-V is off by a mean of 18 kJ/mol (4.8%), and passes the marks that were set beforehand.", "check_of_the_search": "Of 139 random reactions that were searched again, with 2.5 times the effort and other random starts, 0 of 263 species and 2 of 32 saddles came out over 4 kJ/mol lower. The largest fall in a barrier was 41 kJ/mol (13%). The reaction enthalpies moved by a mean of 0.1 kJ/mol (0.04%). That leaves out 1 whose repeat hadn't ended.", "doubts": ["Some of these results are doubtful; see the notes after them."], "products_less_reactants": {"enthalpy_at_298_K_kJ_per_mol": {"ωB97M-V": 302.2, "PBE0-D3(BJ)": 265.9, "r²SCAN-D4": 277.1, "ωB97M(2)": 322.5, "CCSD(T)": 341.6}, "agreement": "The 5 values agree on its sign. They span 76 kJ/mol, or 25% of ωB97M-V's.", "its_parts_kJ_per_mol": {"ωB97M-V electronic energy": 307.9, "spin–orbit shift": 0.0, "PBE0-D3(BJ) zero-point energy": -9.1, "heating to 298 K": 3.4}, "PBE0-D3(BJ)_entropy_at_298_K_J_per_mol_K": 142, "ωB97M-V_Gibbs_energy_at_1_bar_kJ_per_mol": {"298 K": 260, "500 K": 231, "700 K": 202}, "D3(BJ)_dispersion's_part_of_PBE0's_value_kJ_per_mol": 10.4}, "the_broken_bond_in_PBE0-D3(BJ)": {"ligand": "dmae", "binds": "by 2 of its 2 possible donor atoms", "distances_Å": {"Cu–O": 1.864, "Cu–N": 2.062}, "sum_of_those_bonds'_orders": 0.68, "ligand's_intrinsic_charge_e": -0.64, "ligand's_Bader_charge_e": -0.57, "electronic_energy_to_part_the_unrelaxed_fragments_kJ_per_mol": 305, "their_relaxation_afterwards_kJ_per_mol": {"the rest": 0, "the ligand": -33}}, "ceilings_on_the_rate": {"method": "A rough ceiling, as no path was searched: the equilibrium constant, times the rate at which the two products would rejoin if every collision of hard spheres 5 Å across did so, and at most kT/h. A barrier to rejoining, a change of spin or the need to line up makes the real rate lower, perhaps by powers of ten. It's the forward rate alone, in the high-pressure limit, so a small molecule at a reactor's pressure can be far slower, and a surface far faster. The rates aren't checked against measurements, and an error of 10 kJ/mol changes one 8-fold at 300 °C. The methods share their entropies, whose error can be tenfold too, and isn't in the spread.", "200 °C": {"log10_of_the_rate_per_s": {"ωB97M-V": -16.1, "PBE0-D3(BJ)": -12.1, "r²SCAN-D4": -13.3, "ωB97M(2)": -18.4, "CCSD(T)": -20.5}, "spread_across_methods_in_powers_of_ten": 8.4, "in_ωB97M-V": {"set_by": "the products' parting", "ΔH_kJ_per_mol": 303, "log10_of_the_prefactor_of_exp(−ΔH/RT)_per_s": 17.3}}, "300 °C": {"log10_of_the_rate_per_s": {"ωB97M-V": -10.3, "PBE0-D3(BJ)": -7.0, "r²SCAN-D4": -8.0, "ωB97M(2)": -12.2, "CCSD(T)": -13.9}, "spread_across_methods_in_powers_of_ten": 6.9, "in_ωB97M-V": {"set_by": "the products' parting", "ΔH_kJ_per_mol": 303, "log10_of_the_prefactor_of_exp(−ΔH/RT)_per_s": 17.3}}, "400 °C": {"log10_of_the_rate_per_s": {"ωB97M-V": -6.3, "PBE0-D3(BJ)": -3.5, "r²SCAN-D4": -4.3, "ωB97M(2)": -7.8, "CCSD(T)": -9.3}, "spread_across_methods_in_powers_of_ten": 5.9, "in_ωB97M-V": {"set_by": "the products' parting", "ΔH_kJ_per_mol": 303, "log10_of_the_prefactor_of_exp(−ΔH/RT)_per_s": 17.2}}}, "species": [{"species": "Cu(dmae)", "name": "(2-dimethylaminoethoxo)copper", "formula": "C4H10CuNO", "spin": "singlet", "spins_tried": ["singlet", "triplet"], "starts_relaxed": {"by the learned potential": 30, "by DFT, until clearly higher": 2}, "in_PBE0-D3(BJ)": {"bonds_to_the_centre": [{"ligand": "dmae", "count": 1, "binds": "by 2 of its 2 possible donor atoms", "distances_Å": {"Cu–O": 1.864, "Cu–N": 2.062}, "sum_of_those_bonds'_orders": 0.68, "ligand's_intrinsic_charge_e": -0.64}], "angles_degrees": {"N–Cu–O": [97]}, "centre's_charge_e": {"intrinsic": 0.64, "Bader": 0.57}, "dipole_moment_D": 5.3, "highest_filled_level_eV": -5.18, "orbital_gap_eV": 3.73, "zero_point_energy_kJ_per_mol": 377.4, "entropy_at_298_K_J_per_mol_K": 379, "strongest_harmonic_infrared_bands_[cm⁻¹,km/mol]": [[1126, 108], [2889, 114], [2943, 84], [2989, 101], [2998, 104]], "atoms_Å": "Cu 0.000 0.000 0.000; O -1.025 0.846 -1.307; C -1.038 2.158 -0.882; C 0.226 2.583 -0.113; N 0.537 1.700 1.037; C -0.393 1.941 2.137; C 1.906 1.908 1.489; H -1.101 2.853 -1.738; H -1.921 2.385 -0.254; H 0.138 3.624 0.236; H 1.076 2.519 -0.796; H -0.309 2.975 2.501; H -1.415 1.771 1.803; H -0.174 1.261 2.960; H 2.127 1.235 2.318; H 2.063 2.941 1.828; H 2.598 1.701 0.674"}}, {"species": "Cu", "name": "copper atom", "formula": "Cu", "spin": "doublet", "⟨S²⟩_in_ωB97M-V": 0.75, "in_PBE0-D3(BJ)": {"centre's_intrinsic_spin_population": 1.0, "dipole_moment_D": 0.0, "highest_filled_level_eV": -5.53, "orbital_gap_eV": 2.73, "zero_point_energy_kJ_per_mol": 0.0, "entropy_at_298_K_J_per_mol_K": 166, "atoms_Å": "Cu 0.000 0.000 0.000"}}, {"species": "dmae", "name": "2-dimethylaminoethoxyl radical", "formula": "C4H10NO", "smiles": "CN(C)CC[O]", "spin": "doublet", "⟨S²⟩_in_ωB97M-V": 0.758}], "notes_on_the_results": {"doubts": ["ωB97M-V's reaction energy is 39 kJ/mol below CCSD(T)'s 347 (both electronic), so the main value is unsure.", "The DFT code warned of Cu in CCSD(T) (reference not lowest), so that method's value is less sure."]}, "run_times": ["search over shapes, conformers and spins, with the learned potential OrbMol-v2, 2 runs (16 to 17 atoms): 62 to 80 s each on 4 vCPUs (AMD EPYC).", "PBE0-D3(BJ) relaxations and vibrations, in the DFT code (17 atoms): 261 s on 8 vCPUs (AMD EPYC).", "single points in four functionals, with PBE0's charges and bond orders, in the DFT code (17 atoms): 460 s on 8 vCPUs (AMD EPYC).", "PBE0-D3(BJ) relaxations and vibrations, in the DFT code, 2 runs (1 to 16 atoms): 16 to 90 s each on 4 vCPUs (AMD EPYC).", "single points in four functionals, with PBE0's charges and bond orders, in the DFT code, 2 runs (1 to 16 atoms): 23 to 119 s each on 4 vCPUs (AMD EPYC).", "CCSD(T) in a triple-zeta basis, and MP2 in a quadruple-zeta one, in the DFT code, 2 runs (16 to 17 atoms): 339 to 837 s each on 16 vCPUs (AMD EPYC).", "CCSD(T) in a triple-zeta basis, and MP2 in a quadruple-zeta one, in the DFT code, 2 runs (1 atoms): 8 to 10 s each on 4 vCPUs (AMD EPYC).", "PBE0-D3(BJ) single points of the two unrelaxed fragments, in the DFT code (16 atoms): 19 s on 4 vCPUs (AMD EPYC)."]}